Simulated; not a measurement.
{"formula": "Sr2SiSe4", "space_group": "P2_1/m", "property": "electronic permittivity and Born charges", "method": {"name": "HSE06 perturbation theory, with the ions held, on the structure from r²SCAN+rVV10", "program": "dft", "known_error": "In our tests of HSE06 on 19 crystals without moments, the electronic permittivity was typically 2% from the measured one, and at worst 35% too low."}, "notes": ["The indices and the reflectance, at normal incidence, hold well below the gap and above the vibrations, and the polarisability is by Clausius and Mossotti's relation. A single permittivity is a mean over directions, and the single index and the reflectance follow from the mean electronic permittivity. The principal indices are listed lowest first, and the birefringence is their spread.", "Tensors have x along a and y in the plane of a and b, and a Born tensor is that of the atom at its site's listed position, with a row for each direction of the field. An element's sites are numbered in the structure's order.", "The remaining notes are on the crystal's structure and ground state.", "The gap in r²SCAN+rVV10 is typically 20 to 30% too narrow, by our tests."], "caution": "Some of these results are doubtful; see the notes after them.", "values": {"electronic_permittivity": 5.06, "refractive_index": 2.25, "principal_refractive_indices": [2.238, 2.247, 2.264], "birefringence": 0.027, "reflectance_below_the_gap": 0.148, "electronic_polarisability_Å3_per_formula_unit": 26.4, "electronic_permittivity_tensor": [[5.02, 0, -0.02], [0, 5.13, 0], [-0.02, 0, 5.04]], "born_charges_e": [{"site": "Sr1", "mean": 2.39, "tensor": [[2.7, 0, -0.25], [0, 2.41, 0], [-0.01, 0, 2.06]]}, {"site": "Sr2", "mean": 2.79, "tensor": [[2.53, 0, 0.15], [0, 2.58, 0], [-0.09, 0, 3.25]]}, {"site": "Si", "mean": 2.39, "tensor": [[2.44, 0, -0.12], [0, 2.1, 0], [-0.13, 0, 2.62]]}, {"site": "Se1", "mean": -2.07, "tensor": [[-2.62, 0, 0.76], [0, -1.55, 0], [0.81, 0, -2.04]]}, {"site": "Se2", "mean": -1.96, "tensor": [[-1.69, 0, -0.45], [0, -1.48, 0], [-0.55, 0, -2.71]]}, {"site": "Se3", "mean": -1.77, "tensor": [[-1.68, 0.01, -0.04], [0.07, -2.03, 0.07], [-0.02, -0.01, -1.59]]}]}, "structure": {"cell": {"a": 6.883, "b": 6.933, "c": 8.482, "beta": 108.1}, "sites": [["Sr", "2e", 0.2237, 0.25, 0.0531], ["Sr", "2e", 0.2669, 0.25, 0.5685], ["Si", "2e", 0.7793, 0.25, 0.2009], ["Se", "2e", 0.5873, 0.25, 0.3757], ["Se", "2e", 0.6071, 0.25, 0.9261], ["Se", "4f", 0.003, 0.0035, 0.7389]], "relaxed_in": "r²SCAN+rVV10", "starting_structure": "a calculated one from the Alexandria database"}, "ground_state": {"method": "r²SCAN+rVV10", "program": "dft", "energy_above_hull_meV_per_atom": 0, "magnetic_order": "none"}, "notes_on_the_results": {"notes": ["Those differ slightly, which adds to the error of any difference between the runs, and can by itself fail a check.", "The field's k-mesh was a little too coarse. So HSE06's response is corrected by two thirds of the change that r²SCAN shows from that mesh to a converged one, since HSE06's electronic permittivity changed by about that share in our tests. Uncorrected, the mean electronic permittivity is 5.00.", "The structure's stability wasn't tested in HSE06. In r²SCAN+rVV10 a vibration at Γ is imaginary, at 33i cm⁻¹."]}, "run_times": {"this_property": ["HSE06 single point (14 atoms, 18 k-points): 16 s on 16 vCPUs (Intel Xeon).", "HSE06 DFPT permittivity and Born charges with their ground state (14 atoms, 18 k-points): 10 min on 32 vCPUs (Intel Xeon).", "r²SCAN DFPT permittivity and Born charges with their ground state (14 atoms, 18 k-points): 73 s on 16 vCPUs (Intel Xeon).", "r²SCAN DFPT permittivity and Born charges with their ground state (14 atoms, 40 k-points, further k-points of its own for the field's response): 62 s on 16 vCPUs (Intel Xeon).", "Together these used 6.2 vCPU-hours."]}}